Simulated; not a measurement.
{"property": "capture of carriers at a defect's level", "host": "wurtzite AlN", "formula": "AlN", "space_group": "P6_3mc", "defect": "Be on a site of Al next to C on a site of N", "symbol": "Be_Al–C_N", "level": "(+3/+2)", "method": "Every value is calculated by DFT, and not measured, in our plane-wave PAW DFT code. Each is under its method's name: the screened hybrid HSE06; DD-r²SCAN, which is r²SCAN with a share of 1/ε∞ = 0.236 of unscreened exact exchange; the middle-range hybrid HISS; or plain r²SCAN, whose gap is too narrow. The cell has 160 sites, on r²SCAN's lattice, with one mean-value k-point and smooth cutoffs centred on 480 eV (HSE06 and HISS) and 510 eV (DD-r²SCAN and r²SCAN). Each charge's start came from a search of many sites, shapes and spins in r²SCAN and HSE06, on an earlier build. HSE06 relaxed those starts. To find two states that a downhill path joins, one charge's structure is then given the other charge and relaxed. Each method relaxed both states at those spins, and followed each along the line through the minima, with closed shells kept unpolarised. Lower electronic states were searched for at both minima's structures, and not at the other points. The points take a looser SCF tolerance than the default, which moved a test's energy by under 0.2 meV. Where the carrier leaves its orbital on the defect, the difference of the two curves is extended as a straight line. Levels have Kumagai and Oba's correction (Phys. Rev. B 89, 195205), and count from that method's own band edges. The ions beyond the cell are added, as a second vibration that a point charge displaces, to the relaxation energies, Huang–Rhys factors, light, barriers and cross-sections. Cross-sections follow Alkauskas, Yan and Van de Walle (Phys. Rev. B 90, 075202), on each method's anharmonic curves. All take HSE06's electron–phonon coupling with the bands within 26 meV of the edge, uncorrected for the cell's charge, and a point charge's Sommerfeld factor at HSE06's harmonic mean mass. That analysis is by our own code. There is no spin–orbit coupling, dispersion term, vibrational entropy or narrowing of the gap by vibrations.", "lab_check": {"result": "This kind missed most of the marks that were set before it was compared with measurements. Only its levels passed. The figures are HSE06's, mostly for Si, Ge and GaN, and no gate oxide or silicon nitride was checked.", "levels": "Passed in HSE06 and DD-r²SCAN, and missed in the other two. 55 of 57 were found, and missed by 0.13 eV on average (10% of the gap), and by up to 0.67. DD-r²SCAN's missed by 0.13, HISS's by 0.18 and r²SCAN's by 0.28. Differences within a host missed by 0.14 eV, which is 90% of their mean size, though those over 0.2 eV had the right sign in 93% of pairs. The only three in oxides (Ga₂O₃ and ZnO) were all about 0.4 eV too shallow (34 to 71% of their depth). HSE06's gaps of GaN and AlN are 8% too narrow, and the other hybrids' 5 to 16% too wide. Oxides' gaps may be further off.", "relaxation_energies": "Missed. 20 were too large by 0.17 eV on average (53% of the measured mean), as an offset and not a factor, and the other hybrids' were larger still. In GaN about 0.07 eV of that comes from how the measured ones are defined. Changes within a host were good to 28%, and those over 0.1 eV had the right sign in 96% of pairs. Ten phonon energies were 37% too low, largely as they leave out the ions beyond the cell.", "light": "Missed. All 16 energies were too low, by 0.45 eV on average (17%; DD-r²SCAN's missed by 12% and HISS's by 11%) and by up to 1.3 in ZnO, though changes over 0.2 eV within a host all had the right sign. Ten widths in GaN were within 11% on average, but their order was unreliable.", "cross_sections": "Missed badly. 30 of 44 got a value. The 16 that release under three times their relaxation energy were off by a median factor of 10, and by up to 10⁵. The other 14 were off by a median factor of about 6,000, and by up to 10¹⁰ or more, nearly all too low, as were all 7 at attractive centres.", "barriers": "Missed. The cross-sections' own had a value for only 11, which missed by 0.02 eV on average, or as much as their size. Of the 16 classical barriers on the curves, 8 were under 0.1 eV, and the rest were 0.12 to 2.3 eV. So a high barrier or a small cross-section here doesn't show that the real capture is slow."}, "known_error": "A random sample, of 69 levels of 25 defects, was repeated in HSE06 in a cell about twice as large, at one k-point. In gaps over 2 eV the levels moved by 0.3% of the gap on average, the relaxation energies by 1.5% of their mean and the barriers by 5% of theirs. In narrower gaps those were 1.3%, 7% and 27%, the last mostly in a few cases. Cross-sections typically moved under twofold, but at worst by over 10⁵ (in Ge). By the later, fuller set of those repeats, about one in nine distances between the minima, and one in seven Huang–Rhys factors, moved by 10% or more. Searching 26 crossings in all coordinates changed their barriers by about 20% of their mean, and lowered 5 by over 0.1 eV. In a small cell, VASP's HSE06 repeated 172 sums of the two relaxation energies to 0.3% of their mean in the wider gaps, and to 0.5% in the narrower. In one more it ended in another electronic state, and was 55% higher. A barrier that rests on an extended curve is rough. Searching 61 defects again, with three times the random moves, found a lower state at 7 of their 183 stable charges (4%).", "definitions": "Q is the mass-weighted distance along the straight line from the higher charge's minimum (x = 0) to the lower's (x = 1). A charge's relaxation energy is its energy at the other's structure above its own minimum. Its phonon energy is from the cell's curvature along Q about that minimum, and its Huang–Rhys factor counts the phonons in its relaxation. A barrier on the curves is the least classical energy at which the two states meet, with the carrier at its band's edge. Tunnelling or a crossing off the line can make a real activation energy far lower, and a repulsive centre's field adds to it. Marcus's is (released − λ)²/4λ, for the mean relaxation energy λ, where the two are within twofold. A capture is inverted if it releases more than the final charge's relaxation energy. Light's energies are vertical ones, between the level and that band's edge. They're given where they lie in the gap and both charges keep the carrier on the defect, and don't show that it glows. A width is at half height, for a Gaussian. It takes one vibration along the line for all those in the cell, and so is narrower than they would give wherever soft and stiff ones both take part. A cross-section is for direct capture by many phonons alone, into one final structure, and is the coefficient over √(3kT/m), with the density-of-states mass. It leaves out capture through excited or hydrogen-like states, other vibrations, Auger capture and light, so a real one can be far larger. The carrier is taken to be in its band, though many oxides trap holes by themselves. A host's atom between the sites, with an empty site beside it, has sometimes just swung aside by about 1 Å, with its bonds whole. A small v is a vacancy.", "notes_with_values_in_HSE06_unless_they_name_another_method": ["Some of these results are doubtful; see the notes after them."], "band_gap_eV": {"HSE06": 5.59, "DD-r²SCAN": 6.65, "HISS": 6.62, "r²SCAN": 4.91}, "level_above_valence_band_eV": {"HSE06": 0.91, "DD-r²SCAN": 1.53, "HISS": 1.48, "r²SCAN": 0.4}, "distance_between_the_minima_u½Å": {"HSE06": 2.55, "DD-r²SCAN": 2.56, "HISS": 2.58, "r²SCAN": 2.42}, "longest_move_of_an_atom_Å": {"HSE06": 0.38, "DD-r²SCAN": 0.39, "HISS": 0.39, "r²SCAN": 0.36}, "part_of_each_relaxation_energy_from_ions_beyond_the_cell_eV": 0.2, "states": [{"charge": 3, "net_spin_μB": 1, "structure_in_HSE06": "One Be lies 0.63 Å from a 4-fold site of Al, with 2 N at 1.62 Å, 1 C at 1.68 Å and 1 Al at 2.59 Å. One C lies 0.90 Å from a 4-fold site of N, with 1 N at 1.19 Å and 1 Be at 1.68 Å. A 4-fold site of N is empty, 2.14 Å from the Be and 2.26 Å from the C. Those two atoms are 1.68 Å apart.", "relaxation_energy_eV": {"HSE06": 0.99, "DD-r²SCAN": 1.02, "HISS": 1.09, "r²SCAN": 0.9}, "phonon_energy_meV": {"HSE06": 29, "DD-r²SCAN": 29, "HISS": 30, "r²SCAN": 28}, "Huang_Rhys_factor": {"HSE06": 29.0, "DD-r²SCAN": 30.0, "HISS": 31.0, "r²SCAN": 26.0}}, {"charge": 2, "net_spin_μB": 0, "structure_in_HSE06": "One Be lies 0.58 Å from a 4-fold site of Al, with 1 C at 1.65 Å and 2 N at 1.65 to 1.66 Å. One C lies 0.83 Å from a 4-fold site of N, with 1 N at 1.19 Å and 1 Be at 1.65 Å. A 4-fold site of N is empty, 2.05 Å from the Be and 2.36 Å from the C. Those two atoms are 1.65 Å apart.", "relaxation_energy_eV": {"HSE06": 1.03, "DD-r²SCAN": 1.05, "HISS": 1.09, "r²SCAN": 0.94}, "phonon_energy_meV": {"HSE06": 37, "DD-r²SCAN": 38, "HISS": 38, "r²SCAN": 37}, "Huang_Rhys_factor": {"HSE06": 24.0, "DD-r²SCAN": 24.0, "HISS": 25.0, "r²SCAN": 22.0}}], "electron_capture": {"reaction": "Be_Al–C_N(+3) + e⁻ → Be_Al–C_N(+2)", "centre": "attractive", "energy_released_eV": {"HSE06": 4.69, "DD-r²SCAN": 5.11, "HISS": 5.14, "r²SCAN": 4.5}, "barrier_on_the_curves_eV": {"HSE06": "over 2.5", "DD-r²SCAN": "over 2.5", "HISS": "over 2.5", "r²SCAN": "over 2.5"}, "Marcus's_barrier_eV": {"HSE06": "over 2.5", "DD-r²SCAN": "over 2.5", "HISS": "over 2.5", "r²SCAN": "over 2.5"}, "emitted_light_eV": {"HSE06": 3.66, "DD-r²SCAN": 4.07, "HISS": 4.05, "r²SCAN": 3.56}, "its_width_at_0_K_eV": {"HSE06": 0.5, "DD-r²SCAN": 0.51, "HISS": 0.51, "r²SCAN": 0.5}, "absorbed_light_that_frees_the_carrier_eV": {"DD-r²SCAN": 6.14, "HISS": 6.24}, "doubts_on_the_cross_section": "In HSE06 the capture releases over three times its relaxation energy, where one vibration gives far too little, and other routes usually take over. An attractive centre often captures much faster through its hydrogen-like states.", "direct_multiphonon_cross_section_at_300_K_cm²": {"HSE06": "under 1e-24", "DD-r²SCAN": "under 1e-24", "HISS": "under 1e-24", "r²SCAN": "under 1e-24"}, "in_HSE06": {"coupling_eV_per_u½Å": 0.095, "coupling_taken_at": "Be_Al–C_N(+2)", "Sommerfeld_factor_at_300_K": 33.0}}, "hole_capture": {"reaction": "Be_Al–C_N(+2) + h⁺ → Be_Al–C_N(+3)", "centre": "repulsive", "energy_released_eV": {"HSE06": 0.91, "DD-r²SCAN": 1.53, "HISS": 1.48, "r²SCAN": 0.4}, "barrier_on_the_curves_eV": {"HSE06": 0.0, "DD-r²SCAN": 0.07, "HISS": 0.04, "r²SCAN": 0.07}, "Marcus's_barrier_eV": {"HSE06": 0.0, "DD-r²SCAN": 0.06, "HISS": 0.03, "r²SCAN": 0.07}, "emitted_light_eV": {"DD-r²SCAN": 0.51, "HISS": 0.38}, "absorbed_light_that_frees_the_carrier_eV": {"HSE06": 1.93, "DD-r²SCAN": 2.58, "HISS": 2.57, "r²SCAN": 1.35}, "doubts_on_the_cross_section": "A point charge overstates the repulsion of so heavy or weakly screened a carrier.", "direct_multiphonon_cross_section_at_300_K_cm²": {"HSE06": 2.9e-21, "DD-r²SCAN": 6.2e-22, "HISS": 1.3e-21, "r²SCAN": 2.1e-22}, "its_range_among_the_hybrids_in_decades": 0.7, "in_HSE06": {"coupling_eV_per_u½Å": 0.0064, "coupling_taken_at": "Be_Al–C_N(+3)", "Sommerfeld_factor_at_300_K": 4.3e-06, "coefficient_at_300_K_cm³_per_s": 2.6e-14, "cross_section_cm²": {"150 K": 7.8e-23, "450 K": 1.4e-20}, "its_activation_energy_near_300_K_eV": 0.11}}, "agreement_between_methods": {"the_level_lies": {"in the gap's lower half": "HSE06, DD-r²SCAN, HISS and r²SCAN"}, "the_lower_barrier_on_the_curves_is": {"the hole's": "HSE06, DD-r²SCAN, HISS and r²SCAN"}, "the_electron's_capture_is": {"inverted": "HSE06, DD-r²SCAN, HISS and r²SCAN"}, "the_hole's_capture_is": {"not inverted": "HSE06 and r²SCAN", "inverted": "DD-r²SCAN and HISS"}, "range_of_λ_among_the_hybrids_as_percent_of_its_mean": 8}, "atoms_in_HSE06": {"orbital_that_takes_the_carrier": "By Löwdin's projections at x = 0.5 and one k-point, which can make like atoms differ, it has 20% on Al2 (mostly p), 18% on Al1 (mostly p), 12% on Al3 (mostly p) and 9% on C1 (mostly p), and 3% on the half of the atoms that is furthest from the defect.", "bonds_and_near_distances_that_change_most_Å_from_+3_to_+2": ["Al4–Be1 2.592 → 2.651", "Al5–N8 1.958 → 1.909", "Al3–N4 1.830 → 1.874", "Al3–N7 1.822 → 1.864", "N6–Al3 1.820 → 1.861", "Al1–N5 1.850 → 1.890"], "columns": "atom | place at x = 0, in Å from the defect's middle | move to x = 1, in Å | moments at x = 0 and 1, in μB | Bader charges likewise", "nearest_atoms": ["Be1 | -0.80 -0.29 0.60 | 0.08 -0.01 -0.05 | 0.08 0.00 | 1.68 1.66", "C1 | -0.27 1.06 -0.26 | -0.09 0.06 0.03 | 0.07 0.00 | 0.62 0.61", "N1 | -0.43 2.20 -0.51 | -0.01 0.06 -0.01 | 0.03 0.00 | -1.88 -1.90", "N2 | -2.04 -0.82 -0.30 | 0.00 -0.01 0.00 | 0.02 0.00 | -2.45 -2.44", "N3 | -0.53 0.07 2.15 | 0.01 0.00 -0.01 | 0.01 0.00 | -2.46 -2.45", "Al1 | 2.76 0.22 0.30 | -0.13 -0.09 -0.06 | 0.18 0.00 | 2.19 1.99", "Al2 | 1.07 -2.76 0.31 | 0.01 0.15 -0.06 | 0.18 0.00 | 2.16 1.90", "Al3 | 1.07 -0.77 -2.68 | 0.00 0.00 0.39 | 0.09 0.00 | 2.40 2.13", "Al4 | -2.08 -0.80 2.79 | 0.01 0.00 -0.02 | 0.00 0.00 | 2.48 2.48", "N4 | -0.51 0.14 -2.87 | 0.03 -0.01 0.04 | 0.01 0.00 | -2.47 -2.47", "N5 | 2.63 1.94 -0.36 | -0.01 -0.02 0.00 | 0.02 0.00 | -2.48 -2.48", "N6 | 1.06 -2.58 -2.84 | 0.00 0.02 0.03 | 0.02 0.00 | -2.49 -2.48", "N7 | 2.64 0.15 -2.84 | -0.02 -0.01 0.03 | 0.02 0.00 | -2.49 -2.49", "N8 | 1.07 -0.77 -5.25 | 0.00 0.00 -0.07 | 0.00 0.00 | -2.49 -2.48", "Al5 | 1.07 -0.78 -7.21 | 0.00 0.00 -0.02 | 0.00 0.00 | 2.48 2.48"]}, "curves_in_HSE06": {"columns": "x | Q in u½Å | the cell's energy in eV above its own minimum, of Be_Al–C_N(+3) | of Be_Al–C_N(+2). Brackets mark a point that the curve leaves out, as one charge's electrons are changing their state there or before it, and a dash one that wasn't obtained.", "points": ["-1.88 | -4.81 | 2.748 | 5.806", "-1.51 | -3.84 | 1.501 | 4.150", "-1.00 | -2.56 | 0.605 | 2.691", "-0.45 | -1.14 | 0.122 | 1.550", "0.00 | 0.00 | 0.000 | 0.826", "0.25 | 0.64 | 0.042 | 0.497", "0.50 | 1.28 | 0.178 | 0.236", "0.75 | 1.92 | 0.423 | 0.063", "1.00 | 2.55 | 0.791 | 0.000", "1.38 | 3.52 | 1.609 | 0.170", "1.70 | 4.35 | (2.513) | 0.627", "2.02 | 5.16 | – | 1.425", "2.34 | 5.97 | – | 2.628"]}, "host_crystal": {"primitive_cell_Å": ["3.1071 0.0000 0.0000", "-1.5536 2.6908 0.0000", "0.0000 0.0000 4.9789"], "supercell_matrix": [[-4, 0, 0], [1, -2, 2], [2, 5, 0]], "nearest_image_Å": 12.4, "means_over_directions_in_r²SCAN": {"optical_permittivity": 4.24, "static_permittivity": 8.23, "mean_longitudinal_optical_phonon_meV": 113}, "masses_of_one_band_and_valley_in_HSE06": {"electron": {"density_of_states": 0.3, "harmonic_mean": 0.3}, "hole": {"density_of_states": 1.6, "harmonic_mean": 0.64}}}, "notes_on_the_results": {"notes_with_values_in_HSE06_unless_they_name_another_method": ["This Be_Al–C_N(+3) lies 0.16 eV above the lowest that was found at that charge, and so is metastable. The level between the two charges' lowest states is at 1.06 eV from the valence band's edge.", "Be_Al–C_N(+3) is never the lowest charge (a negative U), by at least 0.06 eV: +4 and 0 are equal at 1.06 eV from the valence band's edge.", "Be_Al–C_N(+2) is never the lowest charge (a negative U), by at least 0.06 eV: +4 and 0 are equal at 1.06 eV from the valence band's edge.", "In the search for starts Be_Al–C_N(+2) had another spin within 0.1 eV, so its spin is undecided.", "In r²SCAN the search's lowest Be_Al–C_N(+2) had a net spin of 2 μB, but that method's values here are at HSE06's spin."]}, "run_times": ["HSE06 relaxation and search for lower electronic states in our DFT code, 4 runs (160 atoms): 19 to 41 s each on one H100.", "HSE06 in our DFT code: both charges' relaxations, the points of both curves, and the searches for lower electronic states (160 atoms): 111 s on one H100.", "HSE06 relaxation of the perfect supercell, and band edges in the primitive cell, in our DFT code (160 atoms): 16 s on one H200.", "HSE06 electron–phonon couplings with the band edges in our DFT code (160 atoms): 80 s on one H100.", "DD-r²SCAN in our DFT code: both charges' relaxations, the points of both curves, and the searches for lower electronic states (160 atoms): 182 s on one H100.", "DD-r²SCAN relaxation of the perfect supercell, and band edges in the primitive cell, in our DFT code (160 atoms): 17 s on one H200.", "HISS in our DFT code: both charges' relaxations, the points of both curves, and the searches for lower electronic states (160 atoms): 162 s on one H100.", "HISS relaxation of the perfect supercell, and band edges in the primitive cell, in our DFT code (160 atoms): 34 s on one H200.", "r²SCAN in our DFT code: both charges' relaxations, the points of both curves, and the searches for lower electronic states (160 atoms): 612 s on 32 vCPUs (AMD EPYC 9755).", "r²SCAN relaxation of the perfect supercell, and band edges in the primitive cell, in our DFT code (160 atoms): 12 s on one H200."]}